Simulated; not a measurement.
{"formula": "K2ZrGe2O7", "space_group": "C2/c", "property": "Seebeck coefficient against doping and temperature", "of": {"carriers": "holes"}, "method": {"name": "Boltzmann equation at a constant relaxation time, on HSE06's bands with spin–orbit coupling, as our own script fitted them to its levels and r²SCAN's", "program": "The DFT code and BoltzTraP2 26.3.1", "known_error": "In our only tests with gaps over 1 eV in r²SCAN, on three oxides and TiCoSb, whose gaps reach 2.2 eV, it fell short of all 14 measured coefficients, typically by a third. Our checks add no k-points between the lines that a note describes, so a value can occasionally be off by several times what they show, above all where many bands cross near an edge, as in a supercell."}, "notes": ["Each mass is that of one parabolic band with as many holes and the same conductivity or Seebeck coefficient.", "The values without an axis are for grains of all orientations side by side. In so low a symmetry the axes are the conductivity's principal ones, which are found anew at each doping and temperature.", "While one sign of carrier conducts, the coefficient depends on how the relaxation time changes with energy, and not on its length. The second set of values has scattering in proportion to the density of states, which in doped crystals missed measurements by more, nearly always falling short, and sometimes had the wrong sign.", "Doping only moves the Fermi level in the static crystal's bands, which is crude at 10²¹ per cm³. Phonon drag and polarons are left out, and whether the crystal can be so doped or so heated isn't calculated.", "The remaining notes are on the crystal's structure and ground state.", "The gap in r²SCAN is typically 20 to 30% too narrow, by our tests."], "caution": "Some of these results are doubtful; see the notes after them.", "structure": {"cell": {"a": 9.992, "b": 5.56, "c": 12.964, "beta": 105.21}, "sites": [["K", "8f", 0.1502, 0.2088, 0.6795], ["Zr", "4c", 0.25, 0.25, 0], ["Ge", "8f", 0.0363, 0.2811, 0.3781], ["O", "4e", 0, 0.1391, 0.25], ["O", "8f", 0.1221, 0.4488, 0.8716], ["O", "8f", 0.1268, 0.3404, 0.1022], ["O", "8f", 0.1319, 0.0599, 0.4587]], "relaxed_in": "r²SCAN", "starting_structure": "a measured one from the Crystallography Open Database"}, "values": {"net_doping_per_cm3": [1e+18, 1e+19, 1e+20, 1e+21], "seebeck_coefficient_microvolt_per_K": {"300 K": [708, 510, 315, 141], "600 K": [798, 599, 402, 209], "900 K": [846, 648, 449, 254]}, "seebeck_coefficient_with_scattering_by_density_of_states_microvolt_per_K": {"300 K": [637, 440, 246, 80], "600 K": [738, 540, 343, 154], "900 K": [795, 597, 399, 205]}, "seebeck_coefficient_by_axis_microvolt_per_K": {"best conducting": {"300 K": [708, 510, 314, 135], "600 K": [789, 591, 393, 199], "900 K": [837, 638, 440, 244]}, "second": {"300 K": [721, 523, 329, 163], "600 K": [813, 615, 417, 223], "900 K": [854, 655, 457, 260]}, "third": {"300 K": [676, 478, 282, 100], "600 K": [791, 592, 396, 213], "900 K": [null, null, null, null]}}, "conductivity_over_relaxation_time_1e18_per_ohm_m_s": {"300 K": [0.0062, 0.062, 0.61, 5.1], "600 K": [0.004, 0.04, 0.4, 3.6], "900 K": [0.0029, 0.029, 0.29, 2.7]}, "conductivity_over_relaxation_time_by_axis_1e18_per_ohm_m_s": {"best conducting": {"300 K": [0.011, 0.11, 1.1, 8.9], "600 K": [0.0067, 0.067, 0.66, 6.0], "900 K": [0.0047, 0.047, 0.47, 4.3]}, "second": {"300 K": [0.0057, 0.057, 0.56, 4.9], "600 K": [0.0042, 0.042, 0.41, 3.9], "900 K": [0.0032, 0.032, 0.32, 3.1]}, "third": {"300 K": [0.0021, 0.021, 0.2, 1.4], "600 K": [0.0011, 0.011, 0.11, 0.92], "900 K": [null, null, null, null]}}, "fermi_level_below_the_valence_band_top_eV": {"300 K": [-0.15, -0.09, -0.03, 0.05], "600 K": [-0.37, -0.25, -0.13, 0.0], "900 K": [-0.61, -0.43, -0.25, -0.07]}, "conductivity_mass_in_electron_masses": {"300 K": [4.5, 4.5, 4.7, 5.6], "600 K": [7.0, 7.0, 7.1, 7.8], "900 K": [9.7, 9.7, 9.7, 10]}, "seebeck_mass_in_electron_masses": {"300 K": [5.3, 5.3, 5.3, 5.6], "600 K": [5.3, 5.3, 5.3, 5.2], "900 K": [5.1, 5.1, 5.1, 5.0]}, "highest_power_factor_over_relaxation_time_1e10_W_per_m_K2_s": {"300 K": 10, "600 K": 16, "900 K": 18}, "doping_at_that_power_factor_per_cm3": {"300 K": 8e+20, "600 K": 1e+21, "900 K": 1e+21}, "seebeck_coefficient_at_that_power_factor_microvolt_per_K": {"300 K": 159, "600 K": 209, "900 K": 254}, "gap_of_these_bands_eV": 5.94}, "ground_state": {"method": "r²SCAN", "program": "dft", "energy_above_hull_meV_per_atom": 0, "magnetic_order": "none"}, "notes_on_the_results": {"notes": ["The bands are r²SCAN's, corrected by a fit to HSE06's own levels at 36 k-points. Near the edges the fit misses a point that is left out of it by about 3 meV, on average.", "The bands have a gap of 5.94 eV, against a gap of 4.82 eV in r²SCAN with spin–orbit coupling.", "The sums count the calculated bands' states within 1.2 eV of the band edges, with BoltzTraP2's limit on the Fermi function's argument (fd._FD_XMAX) set to 60. For the second set, our script finds the mean squared velocity at each energy in bins of 0.005 meV, on up to eight randomly shifted k-meshes.", "BoltzTraP2 interpolated the bands from 627 k-points that symmetry leaves distinct, and misses further points near the edges by about 1 meV. The crystal's lattice planes lie up to 12.5 Å apart, so each k-point near a band edge was put on a line of 16 across the zone, at right angles to those planes. As a check, the sums were repeated with lines of half as many, and with a Fourier series that is smoother from one line to the next, each time with other random shifts. That changes the given tables of Seebeck coefficients and conductivities by 5% or less, with a coefficient's size taken as at least 86 μV/K and at most 500. Any that it changes by over 5%, or doesn't give, is null, as is an axis's coefficient wherever its conductivity is. So is any mass or power factor that rests on one, or itself changes by over 10%, or whose best doping isn't settled.", "The highest power factor is sought among the dopings of 10¹⁷ to 10²¹ per cm³ that give the coefficient the carriers' own sign, and leave the Fermi level within 0.5 eV of the gap. At 600 and 900 K it is still rising at one of those limits."]}, "run_times": {"this_property": ["r²SCAN+SOC single point with band energies, 6 runs (24 atoms, 32 k-points): from 12 s (bands at 10 k-points) to 34 s (bands at 67 k-points) on 16 vCPUs, summing to 2.5 min.", "Gaussian-process model of a hybrid's correction to the bands, 3 runs: 1 to 2 s each on 4 vCPUs (Intel Xeon), summing to 4 s.", "HSE06+SOC single point with band energies, 4 runs (24 atoms, 15 k-points, light settings): from 52 s (bands at 9 k-points) to 71 s (bands at 6 k-points) on 32 vCPUs, summing to 3.9 min.", "r²SCAN+SOC single point with band energies, 7 runs (24 atoms, 32 k-points): from 42 s (bands at 71 k-points) to 3.9 min (bands at 72 k-points) on 16 vCPUs (Intel Xeon), summing to 13 min.", "BoltzTraP2, band interpolation and Boltzmann transport, 3 runs (24 atoms, 24 bands): from 43 s (319 irreducible k-points) to 61 s (627 irreducible k-points) on 4 vCPUs (AMD EPYC), summing to 2.7 min.", "Together these used 6.4 vCPU-hours."]}}